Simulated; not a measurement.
{"formula": "Gd2Cl3", "space_group": "C2/m", "property": "magnetic ordering temperature, exchange couplings and magnons", "method": {"name": "r²SCAN+rVV10 fit to collinear orders' energies, with a classical Monte Carlo", "program": "The DFT code and UppASD 6.0.2", "known_error": "Our tests had too few crystals with such spins to give its error."}, "notes": ["These values belong to the calculated collinear order, which may well not be the real one, and another order would have others.", "The couplings are from the energies of collinear orders, with the relaxed crystal held. 24 runs were made, in cells of up to 20 atoms. The k-meshes have 40 to 81 points.", "The Curie–Weiss temperature is much rougher than an ordering temperature, and can have the wrong sign where couplings compete.", "A coupling's neighbours are the number of such pairs that an atom of its first site has, on average.", "With the same couplings, quantum spins S would have mean-field and Curie–Weiss temperatures (S + 1)/S times as large as these classical ones.", "The model leaves out the spins' dipolar energy, which matters where they order at a few kelvin.", "An element's sites are numbered as they come in the structure.", "The remaining notes are on the crystal's structure and ground state.", "r²SCAN+rVV10 can choose the wrong magnetic order, or give one to a crystal that really has none."], "caution": "Some of these results are doubtful; see the notes after them.", "values": {"neel_temperature_K": null, "mean_field_temperature_K": 286, "curie_weiss_temperature_K": -362, "model_keeps_the_order": null, "magnon_bandwidth_meV": null, "mean_spins_with_what_they_induce_μB": {"Gd1": 7.0, "Gd2": 7.0}, "chief_couplings": [{"pair": "Gd1–Gd1", "distance_Å": 3.44, "neighbours": 1, "spins": "opposed", "J_meV": -41.0}, {"pair": "Gd1–Gd1", "distance_Å": 3.88, "neighbours": 2, "spins": "parallel", "J_meV": 2.7}, {"pair": "Gd1–Gd1", "distance_Å": 5.19, "neighbours": 2, "spins": "opposed", "J_meV": -12.4}, {"pair": "Gd1–Gd2", "distance_Å": 3.74, "neighbours": 2, "spins": "parallel", "J_meV": -9.3}, {"pair": "Gd1–Gd2", "distance_Å": 3.77, "neighbours": 2, "spins": "opposed", "J_meV": -16.3}, {"pair": "Gd2–Gd2", "distance_Å": 3.88, "neighbours": 2, "spins": "parallel", "J_meV": -5.6}, {"pair": "Gd2–Gd2", "distance_Å": 4.44, "neighbours": 2, "spins": "opposed", "J_meV": -0.27}, {"pair": "Gd2–Gd2", "distance_Å": 5.43, "neighbours": 1, "spins": "opposed", "J_meV": -9.4}, {"pair": "Gd2–Gd2", "distance_Å": 6.68, "neighbours": 2, "spins": "opposed", "J_meV": -1.7}]}, "measured": ["Measured: Curie-Weiss temperature -166 K.", "Measured: Curie-Weiss temperature -180 K."], "structure": {"cell": {"a": 15.287, "b": 3.882, "c": 10.135, "beta": 117.94}, "sites": [["Gd", "4i", 0.0939, 0, 0.4517], ["Gd", "4i", 0.3624, 0, 0.2073], ["Cl", "4i", 0.1578, 0, 0.0086], ["Cl", "4i", 0.266, 0, 0.3787], ["Cl", "4i", 0.4519, 0, 0.7671]], "relaxed_in": "r²SCAN+rVV10", "starting_structure": "a measured one from the Crystallography Open Database"}, "ground_state": {"method": "r²SCAN+rVV10", "program": "dft", "energy_above_hull_meV_per_atom": 0, "magnetic_order": "antiferromagnetic"}, "notes_on_the_results": {"notes": ["They are fitted to E = −Σ J e·e over pairs of unit vectors, so a positive J favours parallel spins. There are 16 couplings, out to 7.3 Å, which take in those of longer bonds. Of the couplings, 7 are too small to tell from none, and taken as none. The fit has no separate term for 3 bonds within that reach. The fit misses the energies by 0.19 meV per spin, where those energies span 72 meV per spin.", "All of one atom's couplings add up to: Gd1 +85.2, Gd2 +15.8 meV. In such a sum each counts as positive where it favours this order. In the model, parallel spins lie 72 meV per spin above this order, with the structure held.", "Cooled in UppASD, the model ends in a spiral or canted state, 0.03 meV per spin below this order. That gain is 0.1% of the cooled state's energy. In that state the Gd1–Gd2 pairs at 3.77 Å that are opposed in this order have a mean cosine of −0.90, and the Gd2–Gd2 pairs at 3.88 Å that are parallel in this order have a mean cosine of +0.64. The gain is under twice what the fit misses its own energies by, so it doesn't show which state is really lower.", "In a classical Monte Carlo (UppASD) the cooled state orders at 22 K, against 286 K in mean field. Since that state isn't the collinear order that was calculated, only the mean-field figure, which is nearly the same for both, is given as a value. Its couplings of over a twentieth of the strongest join the spins only into chains. The Monte Carlo's figure then rests on what little holds the order together, and on the shape of the sample that was simulated, so it isn't given as a value. Whether and where the real crystal orders would also depend on quantum fluctuations and on the anisotropy, which is left out.", "The remaining notes are on the crystal's structure and ground state.", "At its size, the gap in r²SCAN+rVV10 is typically 20 to 40% too narrow, by our tests, and can be under half the real one."]}, "run_times": {"this_property": ["r²SCAN+rVV10 single point, 24 runs (spin-polarised): from 11 s (10 atoms, 81 k-points) to 74 s (20 atoms, 45 k-points) on 16 vCPUs (AMD EPYC), summing to 8.6 min.", "UppASD, classical Heisenberg Monte Carlo temperature scan with the model's ground state (4 spins and 20 couplings per cell, supercells of some thousands of spins): 54 s on 16 vCPUs (Intel Xeon).", "Together these used 2.5 vCPU-hours."]}}